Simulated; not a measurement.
{"material": "ZrSSe (S–Zr–Se from the bottom) on ZrSSe (Se–Zr–S from the bottom), antiparallel", "series": ["One layer on ZrSSe (Se–Zr–S from the bottom), antiparallel, on a common lattice: the upper layer changes", "ZrSSe (S–Zr–Se from the bottom) on one layer, antiparallel, on a common lattice: the lower layer changes", "Bilayers of one compound, octahedral (T), in which one layer is the mirror image of the other: the compound changes"], "method": "Plane-wave PAW DFT in VASP, with static nuclei and a dipole correction, for a free-standing stack. It's relaxed in r²SCAN+rVV10 at 380 eV and 12×12 k-points, and again in each of rev-vdW-DF2, optB86b-vdW and LDA, on that method's own lattice. The lattice is the lone layer's. HSE06-D3(BJ) gives single points on the r²SCAN+rVV10 structures, at 350 eV and 9×9 k-points. Levels are generalised Kohn–Sham ones, on the mesh and the lines of symmetry, or for HSE06 on its mesh and at the main method's edges and valleys. Spin–orbit coupling is left out unless it's named, and starts with spin were tried in r²SCAN+rVV10. Each layer's type of structure is assumed, and it may never have been made in that form. The whole upper layer is shifted along the cell's long diagonal, and at each shift only its mean place in the plane is held. Each stacking keeps its symmetry, which in the hollows is threefold. Barriers and stresses are read from a Fourier series through those energies and slopes. Real bilayers switch by moving their walls, so the barrier gives no coercive field. The FFT grids are set by hand, so that compared runs share them, and VASP warns wherever one is under its accurate size.", "definitions": "In the eclipsed stacking the facing anions lie over each other, and the hollow ones are a third and two thirds of the cell's long diagonal from it. A stacking's letters are its planes' sites from the bottom, with capitals for the anions and a space between layers. Two layers are parallel if the sites run the same way from the first plane of each to its second. The binding energy is against the layers alone on the same lattice, per area of one interface, and a spacing is between the facing planes of atoms. The potential's step is the electrostatic potential in the vacuum above less that below, and so is positive where the dipole points up. An electron's vacuum level is that much higher below than above. The polarisation is the dipole per area, which is ε₀ times the step. The moved electrons are those that cross the middle of a gap as the layers are put together.", "known_errors": ["Against measurements, r²SCAN+rVV10's mean absolute error, as a share of their mean, is 16% for the steps of BN's and four dichalcogenides' parallel stacks of 2 to 6 layers (chiefly Wang et al., arXiv:2108.07659, and Cao et al., arXiv:2407.20303; 14 values, mostly too low; 18% in changes between like cases, with 13 of 16 the right way; mark met); 2.8% for a BN bilayer's steps up to 1.7 GPa (arXiv:2609.30491; 5 values, mostly too high; 13% in changes between like cases, with 10 of 10 the right way; mark met); 6% for the splittings at K between the layers of WSe₂ (2 values; 36% in changes between like cases, with 1 of 1 the right way; mark met); 7% for bilayers' shear modes (10 values, mostly too low; 29% in changes between like cases, with 4 of 4 the right way; mark met); 6% for their breathing modes (7 values, mostly too low; 48% in changes between like cases, with 5 of 5 the right way; mark met); 51% for a shear wall's width in WS₂ (Weston et al., arXiv:1911.12664, who don't define it; 1 value, too high; mark missed); 0.3% for hexagonal layers' lattice constants, against their bulk crystals' (11 values, mostly too high; 2.2% in changes between like cases, with 53 of 53 the right way; mark met); 1.6% for the distances between layers' middles, against their bulk crystals' (13 values, mostly too high; 3.4% in changes between like cases, with 67 of 67 the right way; mark met). The marks are our own, and were set beforehand.", "Barriers and binding energies weren't checked against measurements. In an early sample of these bilayers, the bridge's energy differs from the RPA's by 6% (40 cases, and 30% at worst) in r²SCAN+rVV10, and by 77% (40 cases, mostly above, and 124% at worst) in HSE06-D3(BJ). Neither the RPA nor HSE06-D3(BJ) has its own spacings, on which that energy depends steeply.", "The LDA has no long-range dispersion. Its binding energies in an early sample of bilayers differ from r²SCAN+rVV10's by 34% (144 cases, mostly below, and 50% at worst).", "In an early sample, Quantum ESPRESSO differs from VASP by 7% (47 cases, mostly below, and at worst −9.9 against +1.9 mV) in the step, and 11% (56 cases, mostly below, and 18% at worst) in the bridge's energy. Each such percentage is the sum of the differences' sizes over the sum of the values'. A later case can differ by more than the sample's worst.", "A Janus layer's own step differs between the codes through Quantum ESPRESSO's potentials, which were made for PBE. In one MoSSe layer its step is 11% under VASP's with PseudoDojo's and 5% over with SG15's, while harder potentials move VASP's by under 2%.", "Band edges and gaps weren't checked against measurements. These methods' gaps, HSE06's included, are usually under a free layer's quasiparticle gap."], "layers_from_the_bottom": [{"layer": "ZrSSe (Se–Zr–S from the bottom)", "structure": "octahedral (T)", "r²SCAN+rVV10": {"own_lattice_constant_A": 3.733, "strain_percent": 0.0, "size_of_its_own_step_V": 0.072}}, {"layer": "ZrSSe (S–Zr–Se from the bottom)", "structure": "octahedral (T)", "r²SCAN+rVV10": {"own_lattice_constant_A": 3.733, "strain_percent": 0.0, "size_of_its_own_step_V": 0.072}}], "symmetry": "The two hollow stackings are each other's mirror images, with the same energy and opposite dipoles. So only the first is listed, and the bridge and the eclipsed stacking have no vertical dipole.", "lattice_constant_A": {"r²SCAN+rVV10": 3.733, "rev-vdW-DF2": 3.713, "optB86b-vdW": 3.708, "LDA": 3.657}, "binding_energy_in_the_lower_hollow_meV_per_A2": {"r²SCAN+rVV10": 15.88, "LDA": 10.55}, "stackings": {"first hollow": {"sites": "AcB CaB", "spacing_A": {"r²SCAN+rVV10": 3.07, "rev-vdW-DF2": 2.989, "optB86b-vdW": 2.996, "LDA": 2.863}, "potential's_step_mV": {"r²SCAN+rVV10": -6.9, "rev-vdW-DF2": -18.8, "optB86b-vdW": -19.4, "LDA": -31.3, "HSE06-D3(BJ)": 0.4}, "upward_force_left_on_the_upper_layer_eV_per_A_per_cell": {"HSE06-D3(BJ)": -0.116}, "electrons_moved_up_1e12_per_cm2": {"r²SCAN+rVV10": [0.24]}, "rise_of_the_mean_potential_at_the_atoms_between_the_layers_mV": {"r²SCAN+rVV10": -2.1, "rev-vdW-DF2": -13.4, "rev-vdW-DF2 with spin–orbit coupling": -13.4, "optB86b-vdW": -14.3, "LDA": -22.5, "HSE06": 4.3}, "shear_mode_of_rigid_layers_per_cm": {"r²SCAN+rVV10": 14.4, "rev-vdW-DF2": 14.4, "optB86b-vdW": 14.4, "LDA": 13.6}, "breathing_mode_of_rigid_layers_per_cm": {"r²SCAN+rVV10": 33.6, "rev-vdW-DF2": 35.0, "optB86b-vdW": 34.6, "LDA": 36.3}, "gap_eV": {"r²SCAN+rVV10": 1.025, "rev-vdW-DF2": 0.598, "rev-vdW-DF2 with spin–orbit coupling": 0.483, "optB86b-vdW": 0.593, "LDA": 0.42, "HSE06": 1.426}, "valence_and_conduction_edges_against_the_vacuum_above_eV": {"r²SCAN+rVV10": [-6.249, -5.224], "rev-vdW-DF2": [-6.002, -5.404], "rev-vdW-DF2 with spin–orbit coupling": [-5.882, -5.399], "optB86b-vdW": [-5.956, -5.363], "LDA": [-5.929, -5.509], "HSE06": [-6.465, -5.039]}, "their_places": {"r²SCAN+rVV10": ["Γ, with 47% and 53% on the layers from the bottom", "M, with 62% and 38% on the layers from the bottom"], "rev-vdW-DF2 with spin–orbit coupling": ["Γ, with 39% and 61% on the layers from the bottom", "M, with 76% and 24% on the layers from the bottom"], "HSE06": ["Γ, with 53% and 47% on the layers from the bottom", "M, with 49% and 51% on the layers from the bottom"]}}, "bridge": {"sites": "midway between the hollows", "energy_over_the_first_hollow_meV_per_cell": {"r²SCAN+rVV10": 12.29, "LDA": 10.07, "HSE06-D3(BJ)": 19.05}, "spacing_A": {"r²SCAN+rVV10": 3.147, "LDA": 2.94}, "upward_force_left_on_the_upper_layer_eV_per_A_per_cell": {"HSE06-D3(BJ)": -0.109}}, "eclipsed": {"sites": "AcB BcA", "energy_over_the_first_hollow_meV_per_cell": {"r²SCAN+rVV10": 63.29, "optB86b-vdW": 61.16, "LDA": 44.47, "HSE06-D3(BJ)": 102.56}, "spacing_A": {"r²SCAN+rVV10": 3.565, "rev-vdW-DF2": 3.449, "optB86b-vdW": 3.453, "LDA": 3.301}, "upward_force_left_on_the_upper_layer_eV_per_A_per_cell": {"HSE06-D3(BJ)": -0.097}}}, "sliding_between_the_hollows": {"change_in_the_step_from_the_first_to_the_second_mV": {"r²SCAN+rVV10": 13.8, "rev-vdW-DF2": 37.6, "optB86b-vdW": 38.9, "LDA": 62.5, "HSE06-D3(BJ)": -0.9}, "half_the_change_in_polarisation_pC_per_m": {"r²SCAN+rVV10": 0.061, "rev-vdW-DF2": 0.167, "optB86b-vdW": 0.172, "LDA": 0.277, "HSE06-D3(BJ)": 0.004}, "methods_agree_on_that_change's_sign": "too small to tell in some", "barrier_from_the_lower_hollow_meV_per_cell": {"r²SCAN+rVV10": 12.29, "LDA": 10.07}, "barrier_from_the_lower_hollow_meV_per_A2": {"r²SCAN+rVV10": 1.018, "LDA": 0.87}, "largest_shear_stress_out_of_the_lower_hollow_MPa": {"r²SCAN+rVV10": 237.0, "optB86b-vdW": 235.0, "LDA": 208.0}}, "lone_wall_between_opposite_domains": {"model": "These are worked out from each method's sliding curve and the layer's stiffness, by the continuum Frenkel–Kontorova model of two flat sheets that share the strain, and not from a cell with a wall in it. A shear wall runs along the slip, and a tensile one across it. The width is the slip over its steepest gradient.", "layer's_C11_and_C12_N_per_m": {"r²SCAN+rVV10": [77.6, 15.5], "rev-vdW-DF2": [71.9, 14.2], "optB86b-vdW": [72.4, 14.6], "LDA": [74.7, 15.0]}, "shear_wall's_energy_eV_per_nm": {"r²SCAN+rVV10": 0.635, "rev-vdW-DF2": 0.605, "optB86b-vdW": 0.605, "LDA": 0.568}, "shear_wall's_width_nm": {"r²SCAN+rVV10": 4.7, "rev-vdW-DF2": 4.54, "optB86b-vdW": 4.54, "LDA": 4.89}, "tensile_wall's_energy_eV_per_nm": {"r²SCAN+rVV10": 1.005, "rev-vdW-DF2": 0.955, "optB86b-vdW": 0.958, "LDA": 0.899}, "tensile_wall's_width_nm": {"r²SCAN+rVV10": 7.43, "rev-vdW-DF2": 7.17, "optB86b-vdW": 7.18, "LDA": 7.73}}, "r²SCAN+rVV10_along_the_long_diagonal": {"shift_from_the_eclipsed_stacking_A": [0.0, 1.078, 2.155, 2.694, 3.233], "energy_meV_per_cell": [63.29, 38.08, 0.0, 6.89, 12.29], "spacing_A": [3.565, 3.342, 3.07, 3.113, 3.147], "potential's_step_mV": [0.0, -4.3, -6.9, -6.2, 0.0]}, "r²SCAN+rVV10_structure_in_the_first_hollow": {"cell_A": [[3.2329, -1.8665, 0.0], [3.2329, 1.8665, 0.0], [0.0, 0.0, 24.0]], "fractional_positions": {"Se": "0.6667 0.6667 0.3107; 0.0000 0.0000 0.6893", "Zr": "0.3333 0.3333 0.3782; 0.6667 0.6667 0.6218", "S": "0.0000 0.0000 0.4360; 0.3333 0.3333 0.5640"}}, "run_times": ["r²SCAN+rVV10 relaxation in VASP, 7 runs (3 to 6 atoms): 83 to 594 s each on 8 vCPUs (AMD EPYC, Intel Xeon).", "r²SCAN+rVV10 relaxation in VASP, 4 runs (6 atoms): 246 to 299 s each on 16 vCPUs (AMD EPYC).", "r²SCAN+rVV10 single point and bands in VASP (6 atoms): 123 s on 16 vCPUs (AMD EPYC).", "r²SCAN+rVV10 single points in VASP (6 atoms): 484 s on 8 vCPUs (AMD EPYC).", "rev-vdW-DF2 relaxation in VASP, 9 runs (3 to 6 atoms): 39 to 232 s each on 8 vCPUs (AMD EPYC, Intel Xeon).", "rev-vdW-DF2 single point and bands in VASP (6 atoms): 90 s on 8 vCPUs (AMD EPYC).", "rev-vdW-DF2 single point and bands with spin–orbit coupling in VASP (6 atoms): 251 s on 16 vCPUs (Intel Xeon).", "rev-vdW-DF2 single points in VASP (6 atoms): 247 s on 8 vCPUs (AMD EPYC).", "optB86b-vdW relaxation in VASP, 9 runs (3 to 6 atoms): 27 to 298 s each on 8 vCPUs (AMD EPYC, Intel Xeon).", "optB86b-vdW single point and bands in VASP (6 atoms): 141 s on 8 vCPUs (AMD EPYC).", "optB86b-vdW single points in VASP (6 atoms): 198 s on 8 vCPUs (AMD EPYC).", "LDA relaxation in VASP, 9 runs (3 to 6 atoms): 19 to 316 s each on 8 vCPUs (AMD EPYC, Intel Xeon).", "LDA single point and bands in VASP (6 atoms): 78 s on 8 vCPUs (AMD EPYC).", "LDA single points in VASP (6 atoms): 187 s on 8 vCPUs (AMD EPYC).", "HSE06-D3(BJ) single point in VASP, 3 runs (6 atoms): 596 to 1,113 s each on 32 vCPUs (AMD EPYC, Intel Xeon).", "r²SCAN+rVV10 single points with spin in VASP (6 atoms): 483 s on 8 vCPUs (AMD EPYC).", "r²SCAN+rVV10 single points of the layers, together and alone, in VASP (6 atoms): 190 s on 8 vCPUs (AMD EPYC)."]}